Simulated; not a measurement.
{"formula": "Pt2VSe6", "space_group": "P2_1/m", "property": "Bader charges", "method": {"name": "r²SCAN+rVV10, with Bader's analysis of the density", "program": "our DFT code", "known_error": "In our tests on over 100 crystals, our DFT code's and VASP's mean charges of an element differed by 0.01 e in the median, and by about 0.3 e at most, in perchlorates, where our DFT code's match a calculation with all the electrons."}, "notes": ["Sites are numbered by element in the order of the structure's list, and are given only where an element's atoms differ by 0.05 e or more.", "A Bader charge is not an oxidation state: in a salt it's usually smaller, and in an alloy it also counts how the atoms share the space.", "Our own script averages the atoms' charges, and gives any maximum of the density on a bond between two like atoms of a non-metal or metalloid to those atoms.", "Electrons between the atoms, as in an electride, count as an atom's unless the density has a maximum there.", "The values leave out spin–orbit coupling.", "The remaining notes are on the crystal's structure and ground state.", "Without a U, r²SCAN+rVV10 can turn an insulating sulfide or selenide with moments into a metal, as r²SCAN did GaV₄S₈ in our tests, though most such metals had no gap in HSE06 either.", "r²SCAN+rVV10 can give a metal moments that are too large, or that the real one lacks, and can choose the wrong order."], "caution": "The crystal's structure or ground state is in some doubt; see the notes after the results.", "values": {"mean_charges_e": {"Pt": 0.17, "V": 1.44, "Se": -0.3}, "charges_of_unlike_sites_e": {"Se1": -0.01, "Se2": -0.08, "Se3": -0.52, "Se4": -0.32, "Se5": -0.29, "Se6": -0.56}, "mean_basin_volumes_Å3": {"Pt": 17.3, "V": 10.0, "Se": 25.7}}, "structure": {"cell": {"a": 7.254, "b": 3.606, "c": 15.605, "beta": 103.02}, "sites": [["Pt", "2e", 0.0797, 0.25, 0.4131], ["Pt", "2e", 0.4087, 0.25, 0.0855], ["V", "2e", 0.7924, 0.25, 0.7437], ["Se", "2e", 0.1542, 0.25, 0.5776], ["Se", "2e", 0.3562, 0.25, 0.9209], ["Se", "2e", 0.4573, 0.25, 0.2492], ["Se", "2e", 0.6762, 0.25, 0.5825], ["Se", "2e", 0.8264, 0.25, 0.911], ["Se", "2e", 0.9644, 0.25, 0.2457]], "relaxed_in": "r²SCAN+rVV10", "starting_structure": "a calculated one from the Alexandria database"}, "ground_state": {"method": "r²SCAN+rVV10", "program": "our DFT code", "energy_above_hull_meV_per_atom": 60, "magnetic_order": "ferromagnetic", "kind_of_order_is_decided_in_this_method": false}, "notes_on_the_results": {"notes": ["The remaining notes are on the crystal's structure and ground state.", "The crystal's relaxation began in space group C2/m with 9 atoms in the primitive cell, and didn't keep that symmetry.", "The magnetic order is undecided, since the lowest states are too close to rank with confidence.", "Spin–orbit coupling takes the ground state's density of states at the Fermi level from 0.16 to 0.23 per eV per atom."]}, "run_times": {"this_property": ["Our DFT code, r²SCAN+rVV10 single point with Bader charges (36 atoms, 160 k-points, spin-polarised): 19 min on 16 vCPUs (AMD EPYC)."]}}